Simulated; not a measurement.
{"step": "cyclo[CH2CH2CH2CH2CH2CH2CHCH]* → cyclo[CH2CH2CH2CHCH2CH2CHCH]* + H*", "face": "θ-CuAl₂(001)", "about": "Part of a network of reactions for the thermal atomic layer deposition of CuAl2 on itself. The slab was cut from the crystal at rev-vdW-DF2's lattice (a = 6.044, c = 4.870 Å), and is 7.1 Å thick, with its lowest 55% of atoms held and Al outermost. In rev-vdW-DF2 it had the lowest surface energy of 29 endings of 9 low-index faces that aren't polar, each in its smallest cell, at chemical potentials midway between those of the film's equilibria with its two neighbouring solids. In rev-vdW-DF2's tests of this slab with Cl, CO and an adatom, a finer k-mesh than the energies' moved an energy of adsorption by up to 0.07 eV (5.8%), a wider cell (where the site was the same) by 0.02 eV (1.8%), and more held layers by 0.10 eV (8.0%), where the percentages are of those energies' mean size. The film is taken to be this form of the crystal, though it may grow in another, or be amorphous.", "method": "Plane-wave PAW DFT in our DFT code. rev-vdW-DF2 made the structures and vibrations, from starts that learned potentials proposed, and r²SCAN+rVV10, optB88-vdW and RPBE are single points on those structures. optB88-vdW is close kin to rev-vdW-DF2, so their agreement shows little, and RPBE has no dispersion, so it binds large fragments too weakly. A star marks what is adsorbed. Each fragment is alone in its cell on a clean face, where a film that grows is crowded and rough. Energies are electronic, with no zero-point energy unless they say so. The slab is Al64Cu24, with its lowest 48 atoms held, in a cell of 1.46 nm² by 25 Å, with a dipole correction. Its k-mesh is 3×3 for structures and 3×3 for energies, which are extrapolated from a Gaussian smearing of 0.2 eV. Each energy had a search for lower electronic states. rev-vdW-DF2's also tested for a magnet, and the other methods have spin only where it found one. Wavenumbers are with the slab held still, so by the reduced mass the stretch of a bond to one of its atoms is too low, by up to about half where that atom is much the lighter. Reactants and products are each at their lowest found, and apart, from runs that aren't among those timed here. Free molecules and solids were relaxed in rev-vdW-DF2 too, in cells and meshes of their own, and each method has one cutoff for them and the slab. Atoms count as bonded within 1.22 times the sum of their covalent radii plus 0.1 Å, and hollows of different stacking aren't told apart.", "search": "The learned potential PET-MAD began 18 scans and 40 guesses with the bonds half made, and refined the lowest, which it also tried at 24 other places. Another learned potential climbed from 32 copies of the lowest tops. DFT tried 3 of the lowest paths, and a lower one may exist. Moves between sites and conformers are taken to be faster than the step. One calculator jumped between all these structures, which is the likely cause of any warning on its trajectory's energy.", "known_errors": ["Against 15 barriers of small molecules on Ru, Rh, Ir and NiAl, derived from measurements (three are those of functionals that match molecular beams, one of them RPBE), the mean absolute error was 0.41 eV (46% of the mean size) in rev-vdW-DF2, 0.50 (55%) in r²SCAN+rVV10, 0.35 (39%) in optB88-vdW and 0.16 (18%) in RPBE. On average rev-vdW-DF2 put the 7 from the gas 0.56 eV (77%) too low, the 5 splittings on the surface 0.29 eV (31%) too low and the 3 recombinations 0.28 eV (22%) too high. In rev-vdW-DF2, 29 differences between them of over 0.2 eV (0.87 on average) were 58% off, and 86% had the right sign. So rev-vdW-DF2 missed our pass mark (0.2 eV and 25%, with differences under 50% off and 85% right in sign). RPBE met it. Trends between faces are barely tested. No measured case had a halogen, a precursor or a large ligand, or was on Mo or a silicide.", "A random 162 steps were searched again on PET-MAD alone, about three times as hard and from another seed. In rev-vdW-DF2 its top was over 0.1 eV lower (about 14% of a typical barrier) in 24, and that much higher in 11. Only 10 of the lower ones were converged saddles that lead to the products, and those were at most 0.5 eV lower.", "As a test of the program alone, VASP made r²SCAN+rVV10 single points on the same structures for 1099 steps of smaller fragments without spin. Its barriers differed from our DFT code's by a mean 0.004 eV (0.6% of their mean size), and by at most 0.03."], "outcome": "The top is a saddle that was converged on DFT's forces, with a negative curvature along its mode. DFT relaxations from its two sides gave the structures before and after it. Those could stop at 0.05 eV/Å, so either may be a shelf and no true minimum.", "top_above_the_reactants_eV": {"rev-vdW-DF2": 1.88, "r²SCAN+rVV10": 1.94, "optB88-vdW": 1.94, "RPBE": 2.33, "range": "0.45 eV, 22% of their mean size (0.06 eV without RPBE)"}, "top_above_the_free_molecule_eV": {"rev-vdW-DF2": 0.68, "r²SCAN+rVV10": 0.55, "optB88-vdW": 0.65, "RPBE": 2.14, "range": "1.59 eV, 158% of their mean size (0.13 eV without RPBE)", "signs": "agree"}, "reaction_energy_eV": {"rev-vdW-DF2": 0.52, "r²SCAN+rVV10": 0.73, "optB88-vdW": 0.46, "RPBE": 0.84, "range": "0.38 eV, 60% of their mean size (0.27 eV without RPBE)", "signs": "agree"}, "rates": {"about": "By transition-state theory, at kT/h over the highest in free energy of the top and the two sides, with no tunnelling, diffusion or count of equivalent paths. Where two fragments meet, a constant is per site, and is to be multiplied by both coverages. The adsorbate's atoms vibrate harmonically on a rigid slab, with imaginary modes and those under 50 cm⁻¹ raised to that, which understates the entropy of what is loosely bound.", "°C": [200, 300, 400], "forward": {"rev-vdW-DF2_zero_point_change_to_the_top_eV": -0.2, "rev-vdW-DF2_prefactor_over_the_top_at_300_°C_per_s": "1.0e+12", "log10_rate_constant_per_s": {"rev-vdW-DF2": [-6.0, -2.8, -0.5], "r²SCAN+rVV10": [-6.6, -3.3, -1.0], "optB88-vdW": [-6.7, -3.4, -1.0], "RPBE": [-10.8, -6.8, -4.0], "range": [4.8, 4.0, 3.5], "range_without_RPBE": [0.7, 0.6, 0.5]}}, "backward": {"rev-vdW-DF2_zero_point_change_to_the_top_eV": -0.01, "rev-vdW-DF2_prefactor_over_the_top_at_300_°C_per_s": "5.6e+12", "log10_rate_constant_per_s": {"rev-vdW-DF2": [-1.7, 0.9, 2.7], "r²SCAN+rVV10": [0.0, 2.2, 3.8], "optB88-vdW": [-3.1, -0.3, 1.7], "RPBE": [-3.1, -0.3, 1.7], "range": [3.1, 2.5, 2.1], "range_without_RPBE": [3.1, 2.5, 2.1]}}, "from_the_gas": {"about": "Of an ideal gas that is trapped at every collision, and then either leaves or takes this step, on 15 sites a nm².", "collisions_per_site_and_s_at_10_Pa": [7700.0, 7000.0, 6400.0], "log10_chance_per_collision": {"rev-vdW-DF2": [-11.7, -10.6, -9.9], "r²SCAN+rVV10": [-10.4, -9.6, -9.0], "optB88-vdW": [-11.4, -10.4, -9.7], "RPBE": [-27.3, -23.5, -20.9], "range": [16.9, 13.9, 11.9], "range_without_RPBE": [1.3, 1.0, 0.9]}}}, "in_rev-vdW-DF2": {"apart": {"cyclo[CH2CH2CH2CH2CH2CH2CHCH]*": "C to 1 Al (×2)", "cyclo[CH2CH2CH2CHCH2CH2CHCH]*": "C to 1 Al (×3)", "H*": "H to 1 Al"}, "along_the_path": {"before": {"eV_against_the_top_on_the_structures_mesh": -1.64, "parting_C14–H15_Å": 1.11, "bonded": "C to 1 Al (×2)"}, "top": {"eV_against_the_top_on_the_structures_mesh": 0.0, "parting_C14–H15_Å": 1.67, "bonded": "C to 1 Al (×3); H to 1 Al"}, "after": {"eV_against_the_top_on_the_structures_mesh": -0.87, "parting_C14–H15_Å": 2.94, "bonded": "C to 1 Al (×3); H to 1 Al and 1 Cu"}}, "at_the_top": {"bonds_to_the_slab_Å": {"C1–Al(s)": [2.03], "C3–Al(s)": [2.05], "C14–Al(s)": [2.3], "H15–Al(s)": [1.75]}, "own_bonds_Å": {"C1–C3": 1.57, "C3–C5": 1.54, "C5–C8": 1.53, "C8–C11": 1.53, "C11–C14": 1.54, "C14–C17": 1.52, "C1–C20": 1.54, "C17–C20": 1.53}, "bader_charge_e": -1.96, "bader_charges_e": {"C1": -0.6, "C3": -0.61, "C5": 0.05, "C8": 0.04, "C11": 0.03, "C14": -0.35, "C17": 0.04, "C20": 0.05}, "work_function_eV": {"clean": 4.06, "with_it": 3.81}, "largest_move_of_a_slab_atom_Å": 0.59, "wavenumbers_cm-1": "1095i 70 101 115 166 187 205 242 279 304 338 387 402 471 507 535 553 669 714 762 789 824 847 892 911 952 968 999 1025 1047 1061 1081 1099 1100 1158 1170 1189 1226 1252 1258 1271 1284 1311 1321 1327 1332 1352 1407 1410 1415 1418 1439 1445 2829 2855 2860 2871 2875 2880 2888 2894 2918 2923 2926 2935 2944", "structure_Å": "C1 0.00 0.00 2.10; H2 0.56 0.94 2.28; C3 1.08 -1.14 1.99; H4 2.05 -0.61 2.05; C5 1.14 -2.19 3.12; H6 1.02 -1.71 4.11; H7 2.17 -2.58 3.12; C8 0.22 -3.41 3.03; H9 0.55 -4.14 3.78; H10 0.39 -3.90 2.05; C11 -1.29 -3.22 3.22; H12 -1.47 -2.90 4.26; H13 -1.75 -4.23 3.12; C14 -2.09 -2.27 2.31; H15 -1.95 -1.49 0.83; H16 -3.10 -2.69 2.14; C17 -2.30 -0.89 2.92; H18 -2.94 -0.28 2.26; H19 -2.88 -1.02 3.85; C20 -1.03 -0.10 3.24; H21 -1.34 0.93 3.51; H22 -0.56 -0.51 4.15; Al(s) -0.82 0.46 0.30; Al(s) 1.42 -1.94 0.14; Al(s) -1.66 -3.10 0.21"}}, "notes": ["No barrier was sought between the gas and its adsorbed state."], "run_times": ["a search for a fragment's poses with the learned potential PET-MAD (110 atoms): 712 s on 16 vCPUs (AMD EPYC).", "a search for a step's saddles with the learned potential PET-MAD (110 atoms): 922 s on 16 vCPUs (AMD EPYC).", "rev-vdW-DF2 search for a saddle and its ends in our DFT code, with the learned potential PET-MAD choosing the steps, 2 runs (110 atoms): 1,498 to 2,825 s each on 16 vCPUs (AMD EPYC, Intel Xeon).", "rev-vdW-DF2 relaxation of a slab in our DFT code (88 atoms): 45 s on 16 vCPUs (AMD EPYC).", "rev-vdW-DF2 single point on a slab in our DFT code, with a search for lower electronic states, 3 runs (88 to 110 atoms): 29 to 286 s each on 16 vCPUs (AMD EPYC).", "r²SCAN+rVV10 single point on a slab in our DFT code, with a search for lower electronic states, 2 runs (88 to 110 atoms): 112 to 519 s each on 16 vCPUs (AMD EPYC, Intel Xeon).", "optB88-vdW single point on a slab in our DFT code, with a search for lower electronic states, 2 runs (88 to 110 atoms): 32 to 71 s each on 16 vCPUs (AMD EPYC, Intel Xeon).", "RPBE single point on a slab in our DFT code, with a search for lower electronic states, 2 runs (88 to 110 atoms): 34 to 35 s each on 16 vCPUs (AMD EPYC).", "searches for saddles and their ends with a learned potential, and not DFT (110 atoms): 8 s on one shared H100.", "rev-vdW-DF2 force constants of an adsorbate by finite differences in our DFT code, 4 runs (110 atoms): 743 to 1,129 s each on 16 vCPUs (AMD EPYC)."]}